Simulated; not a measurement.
{"formula": "C2H10Ce2F10N2", "space_group": "C2/c", "property": "vacancy", "of": {"defect": "F vacancy", "site": ["F", "8f", 0.1752, 0.1798, 0.9997], "charge": 0}, "method": {"name": "r²SCAN+rVV10 supercell, relaxed in a fixed cell", "program": "dft", "known_error": "In 25 pure metals the vacancy's energy was 0.3 eV from the measured one on average and up to 1.1 eV off, and five vacancies other than O's in compounds with a gap were 0.2 to 1.1 eV too low; no alloy or metallic compound was checked, and of magnetic compounds only two oxides, whose O vacancies were 0.3 and 0.9 eV too high."}, "notes": ["It is in a supercell of 104 atoms that repeats every 8.6 Å.", "Without a U, a semilocal functional misjudges the 4f shell of Ce. So a vacancy that changes the number of 4f electrons may be 1 eV or more off, and in an oxide one that adds to them is probably too cheap.", "In the compound the chemical potential of F is at most its element's, and wherever it is lower, the vacancy costs less by as much.", "This functional tends to spread electrons that may really be localised, with a distortion and a deep level, and no starting structure was made to localise a single one.", "Only the neutral defect was calculated, though in a crystal with a gap a charged one may cost less.", "An element's sites are numbered in the order in which the structure lists them.", "The remaining notes are on the crystal's structure and ground state.", "The gap in r²SCAN+rVV10 is typically 20 to 30% too narrow, by our tests."], "structure": {"cell": {"a": 15.71, "b": 7.046, "c": 8.674, "beta": 90.84}, "sites": [["N", "8f", 0.0449, 0.2456, 0.4878], ["H", "8f", -0.001, 0.3086, 0.4173], ["H", "8f", 0.0437, 0.1109, 0.8726], ["H", "8f", 0.0626, 0.0159, 0.6363], ["H", "8f", 0.0632, 0.3439, 0.5695], ["H", "8f", 0.0978, 0.2152, 0.4234], ["Ce", "8f", 0.2202, 0.4076, 0.1707], ["C", "8f", 0.012, 0.0715, 0.5615], ["F", "8f", 0.0805, 0.4279, 0.1709], ["F", "8f", 0.1692, 0.1138, 0.2924], ["F", "8f", 0.1752, 0.1798, 0.9997], ["F", "8f", 0.1795, 0.2729, 0.7068], ["F", "8f", 0.1975, 0.4515, 0.4299]], "relaxed_in": "r²SCAN+rVV10", "starting_structure": "a measured one from the Crystallography Open Database"}, "values": {"formation_energy_with_its_atom_put_in_its_element_eV": 2.37, "the_same_with_no_atom_moved_eV": 3.34, "element_as": "F₂ molecules", "change_of_net_moment_muB": null}, "ground_state": {"method": "r²SCAN+rVV10", "program": "dft", "energy_above_hull_meV_per_atom": 97, "magnetic_order": "none"}, "notes_on_the_results": {"notes": ["Of the sites that DFT relaxed, the cheapest is F3.", "Relaxing moves the nearest atoms: 2 Ce by 0.19 Å outwards on average; 2 H by under 0.01 Å on average; 7 F by 0.01 to 0.35 Å inwards. The distances that shorten by 0.4 Å or more, to under 3.6 Å, are 1 F–F from 3.41 to 2.96 Å and 1 F–F from 3.83 to 3.33 Å.", "It has no moment in this cell, where both spins share an odd number of electrons equally, though a lone vacancy would have at least one unpaired. A state with 1.0 μB lies 0.10 eV lower in this cell. It was set aside, since it lies higher once each has its estimated correction for band filling. That estimate is rough for such a vacancy, so its moment is unsure. The crystal's gap in r²SCAN+rVV10 is 2.64 eV, and the vacancy leaves 1.0 electrons in the conduction band or near it. Electrons or holes crowd the band of so small a cell, and an estimate of that, 0.33 eV, has been taken off the energy. Even so, the vacancy's energy can lie 0.5 eV from a lone one's.", "A learned potential (PET-OMat) gave DFT its first guesses, and found no other low minimum by pushing the atoms around this vacancy. From the undistorted crystal, DFT reached the same energy. Also relaxed: F4, 0.08 eV higher (its largest move is F's 0.52 Å and its highest filled level lies about 3.0 eV above the valence band); F1 from the undistorted crystal, 0.43 eV higher (its largest move is H's 0.52 Å and its highest filled level lies about 2.9 eV above the valence band). F5 and F2 don't count, since on relaxing a neighbour moves into the vacancy."]}, "run_times": {"this_property": ["The learned potential PET-OMat, relaxations of a supercell with a vacancy (103 atoms, 5 defect positions): 5.3 min on 16 vCPUs (Intel Xeon).", "r²SCAN+rVV10 relaxation in a fixed cell, 21 runs (8 k-points): from 29 s (104 atoms, 6 steps) to 68 s (103 atoms, spin-polarised, 4 steps) on 16 vCPUs, summing to 17 min.", "r²SCAN+rVV10 single point, 29 runs: from 8 s (52 atoms, 16 k-points) to 73 s (103 atoms, 8 k-points, spin-polarised) on 16 vCPUs, summing to 19 min.", "Together these used 11 vCPU-hours.", "Its runs, timed or not, include those on the perfect crystal, but not any shared ones behind its element's energy."]}}